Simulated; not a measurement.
{"formula": "HfS2", "space_group": "Fd-3m", "property": "lattice thermal conductivity", "of": {"temperature_K": 600}, "method": {"name": "the phonons' Boltzmann equation with three-phonon, four-phonon and isotope scattering, and wave-like tunnelling between branches, on forces from r²SCAN", "program": "The DFT code, phono3py 4.13 and FourPhonon 1.3, with our own scripts for the force constants", "known_error": "In our test of r²SCAN near 300 K on 7 crystals with such strongly damped phonons, it was typically a factor of 1.4 from the measured value, and mostly too low."}, "notes": ["The conductivity is a mean over directions, for the perfect lattice as it is at 0 K, whether or not that survives to this temperature.", "The force constants were fitted to the forces in 48 randomly displaced supercells, with Born charges found by perturbation theory with r²SCAN.", "The strongest bonds set the cubic forces' share, which says little of a loosely held atom.", "The carriers' medians are weighted by the heat that each mode carries, and that of the free path needn't be the product of the other two. These medians follow whichever modes still carry the heat, so more scattering can raise them.", "Branches are counted from the lowest at each wavevector.", "The phonons' mesh has 729 wavevectors, and a listed mode's share of the heat is that of all its equivalent wavevectors together. The modes nearest Γ also stand for the longer waves that the mesh misses, so their shares, and those of the lowest frequencies, depend on the mesh.", "Tunnelling between branches is in the conductivity, and is left out of the shares of the heat and of the medians.", "The grains' walls are taken to scatter every phonon.", "Wavevectors q are in the reciprocal axes of the conventional cell.", "The values leave out spin–orbit coupling."], "caution": "Some of these results are doubtful; see the notes after them.", "structure": {"origin_choice": 2, "cell": {"a": 10.359}, "sites": [["Hf", "16c", 0, 0, 0], ["S", "32e", 0.246, 0.246, 0.246]], "relaxed_in": "r²SCAN", "starting_structure": "a calculated one from the Alexandria database"}, "values": {"conductivity_W_per_m_K": 2.4, "isotopically_pure_conductivity_W_per_m_K": 2.4, "conductivity_in_100_nm_grains_W_per_m_K": 1.6, "frequency_below_which_heat_is_carried_in_100_nm_grains_cm-1": {"50%": 44, "90%": 81}, "percent_of_heat_by_the_lowest_three_branches_in_100_nm_grains": 68, "lattice_thermal_diffusivity_mm2_per_s": 1.4, "isochoric_heat_capacity_MJ_per_m3_K": 1.74, "heat_carriers": {"median_free_path_nm": 36, "median_speed_km_per_s": 2.0, "median_lifetime_ps": 16, "percent_of_heat_capacity_that_carries_half_the_heat": 0.52}, "frequency_below_which_heat_is_carried_cm-1": {"50%": 35, "90%": 69}, "percent_of_heat_by_frequency_cm-1": {"0 to 20": 25, "20 to 30": 22, "30 to 40": 15, "40 to 50": 11, "50 to 60": 7, "60 to 70": 10, "70 to 80": 3, "80 to 90": 1, "over 90": 5}, "percent_of_heat_by_branch": {"1": 24, "2": 31, "3": 25, "4": 5, "5": 4, "6": 4, "7 to 36": 7}, "modes_that_carry_the_most_heat": [{"branch": 3, "at": "q = (1/9, 1/9, 1/9)", "equivalent_wavevectors": 8, "frequency_cm-1": 26, "speed_km_per_s": 4.1, "lifetime_ps": 37, "percent_of_heat": 8.4}, {"branch": 2, "at": "q = (1/9, 1/9, 1/9)", "equivalent_wavevectors": 8, "frequency_cm-1": 13, "speed_km_per_s": 2.0, "lifetime_ps": 140, "percent_of_heat": 7.5}, {"branch": 1, "at": "q = (1/9, 1/9, 1/9)", "equivalent_wavevectors": 8, "frequency_cm-1": 13, "speed_km_per_s": 2.0, "lifetime_ps": 140, "percent_of_heat": 7.5}, {"branch": 3, "at": "q = (2/9, 0, 0)", "equivalent_wavevectors": 6, "frequency_cm-1": 27, "speed_km_per_s": 3.6, "lifetime_ps": 45, "percent_of_heat": 5.8}, {"branch": 2, "at": "q = (2/9, 0, 0)", "equivalent_wavevectors": 6, "frequency_cm-1": 18, "speed_km_per_s": 2.3, "lifetime_ps": 71, "percent_of_heat": 3.8}, {"branch": 1, "at": "q = (2/9, 0, 0)", "equivalent_wavevectors": 6, "frequency_cm-1": 18, "speed_km_per_s": 2.3, "lifetime_ps": 71, "percent_of_heat": 3.8}, {"branch": 3, "at": "q = (1/3, 1/9, 1/9)", "equivalent_wavevectors": 24, "frequency_cm-1": 44, "speed_km_per_s": 2.8, "lifetime_ps": 16, "percent_of_heat": 3.8}, {"branch": 1, "at": "q = (2/9, 2/9, 0)", "equivalent_wavevectors": 12, "frequency_cm-1": 19, "speed_km_per_s": 1.8, "lifetime_ps": 54, "percent_of_heat": 2.8}], "heat_capacity_weighted_anharmonic_linewidth_percent_of_frequency": 5.9, "cubic_forces_at_classical_thermal_displacements_percent_of_harmonic": 24, "four_phonon_percent_of_heat_carrying_phonons_scattering": 10, "tunnelling_percent_of_conductivity": 12}, "ground_state": {"method": "r²SCAN", "program": "dft", "energy_above_hull_meV_per_atom": 9, "magnetic_order": "none"}, "notes_on_the_results": {"notes": ["The conductivity would be 11% higher without four-phonon scattering, and unchanged in the relaxation-time approximation.", "Our own correction for the longest sound waves, which phono3py's mesh samples poorly, gives 15% of the conductivity.", "Tunnelling isn't calculated again for the mean values without four-phonon scattering, with one isotope of each element and in grains, but is held at 0.30 W/(m K).", "By the fitted force constants, the lowest optical mode at Γ is 52 cm⁻¹, with 91% of its kinetic energy on Hf; and the lowest mode of the waves that double the cell, at L, is 33 cm⁻¹, moving the atoms mostly across the wavevector, with 80% of its kinetic energy on Hf and 20% on S. Under 40 cm⁻¹ the fit can be off by tens of cm⁻¹, and can hide a weak instability.", "At 600 K its phonons are strongly damped. Heat then also shifts their frequencies, which is left out, and can change the value by a third or more.", "A separate calculation of its harmonic spectrum, by frozen waves, found no imaginary mode at its own wavevectors.", "The remaining notes are on the crystal's structure and ground state.", "The crystal lies 9 meV per atom above another structure of this formula, one from the Materials Project in space group P-3m1.", "At its size, the gap in r²SCAN is typically 20 to 40% too narrow, by our tests, and can be under half the real one."]}, "run_times": {"this_property": ["Drawing of randomly displaced supercells: 1 s on 4 vCPUs (Intel Xeon).", "r²SCAN single point, 46 runs: from 13 s (36 atoms, 12 k-points) to 45 s (60 atoms, 12 k-points) on 16 vCPUs (AMD EPYC), summing to 17 min.", "r²SCAN single point, 6 runs (36 atoms, 9 k-points): 32 to 38 s each on 4 vCPUs (AMD EPYC), summing to 3.5 min.", "r²SCAN DFPT permittivity and Born charges with their ground state (12 atoms, 5×5×5 k-mesh, further k-points of its own for the field's response): 22 s on 16 vCPUs (AMD EPYC).", "phono3py and FourPhonon, phonon Boltzmann transport with three-phonon scattering and randomly sampled four-phonon processes, after a fit of force constants to given forces (12 atoms, 729 three-phonon q-points): 49 s on 16 vCPUs (Intel Xeon).", "Together these used 5.1 vCPU-hours."]}}